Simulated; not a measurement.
{"material": "amorphous Ta₅₀Hf₂₈Al₂₂ oxide", "nominal_atomic_percent": {"Al": 7.01, "Hf": 8.92, "O": 68.15, "Ta": 15.92}, "how_its_cells_were_made": "The learned potential PET-MAD-S 1.6 cooled 6 melts of about 100 atoms (starting temperature 4200 to 4400 K) at 92 to 98 K/ps, with its pressure corrected to DFT's, to 45% of their starting temperature, and then to 300 K in a few ps. VASP, in r²SCAN+rVV10 without spin, then relaxed each glass's atoms and volume at 0 K. Springs kept the hot anions from pairing. So fast a quench leaves more disorder than a real glass has, and the composition may really crystallise or unmix.", "cell": "Number 6 of 6. One cell's values scatter about the glass's.", "atoms_in_the_cell": {"Al": 7, "Hf": 9, "O": 71, "Ta": 17}, "structure": {"method": "A learned potential's quench, last relaxed in r²SCAN+rVV10 by our DFT code.", "cubic_cell_side_angstrom": 10.961, "positions_angstrom": {"Al": [[7.13, 2.02, 5.22], [6.34, 3.46, 7.69], [10.6, 1.8, 1.68], [10.71, 9.81, 0.56], [7.54, 10.22, 3.87], [0.52, 2.17, 4.72], [0.49, 6.15, 3.56]], "Hf": [[7.55, 6.71, 7.43], [7.36, 10.93, 7.49], [1.57, 2.74, 7.76], [4.0, 5.63, 6.91], [5.23, 8.53, 5.72], [4.5, 6.5, 10.07], [0.25, 10.56, 7.83], [7.06, 5.02, 1.2], [5.94, 1.92, 2.44]], "O": [[6.33, 6.67, 5.76], [4.17, 10.2, 5.88], [8.3, 5.63, 4.33], [6.42, 10.81, 2.56], [9.82, 0.43, 0.86], [2.66, 3.9, 6.52], [0.14, 0.48, 4.69], [2.15, 2.59, 4.15], [1.25, 6.21, 6.78], [9.63, 5.84, 7.24], [3.09, 1.84, 8.81], [3.9, 5.22, 4.82], [2.18, 9.9, 3.96], [2.16, 6.29, 3.14], [6.81, 8.69, 4.23], [2.5, 7.44, 9.79], [8.78, 5.64, 10.94], [0.44, 5.72, 10.38], [10.38, 2.45, 3.3], [1.68, 0.84, 6.84], [3.51, 2.67, 0.29], [1.33, 1.17, 1.79], [5.64, 3.13, 9.25], [4.86, 7.37, 3.65], [10.69, 6.09, 2.0], [3.87, 10.84, 10.74], [5.87, 0.95, 0.41], [9.73, 8.38, 0.45], [1.11, 3.79, 1.51], [7.68, 2.36, 3.45], [4.0, 5.89, 0.99], [6.22, 3.3, 1.1], [3.75, 1.03, 2.42], [3.04, 5.35, 8.77], [0.27, 1.48, 8.84], [5.48, 2.39, 4.41], [6.99, 9.11, 0.44], [9.35, 10.92, 7.34], [10.77, 4.72, 4.36], [10.08, 2.79, 0.26], [8.02, 7.69, 9.13], [9.21, 9.78, 3.7], [6.01, 5.27, 2.94], [7.92, 0.55, 9.44], [7.67, 7.03, 2.05], [3.92, 3.76, 2.86], [9.09, 2.81, 8.74], [0.38, 4.29, 8.35], [5.23, 4.05, 6.49], [1.63, 9.69, 0.36], [3.79, 7.53, 6.54], [6.86, 1.92, 7.01], [7.65, 4.63, 7.67], [5.49, 6.22, 8.3], [0.04, 7.57, 4.5], [2.42, 9.96, 8.37], [8.86, 7.93, 6.38], [5.14, 0.38, 8.46], [10.51, 10.34, 9.76], [0.44, 9.73, 2.29], [3.99, 1.82, 6.25], [6.35, 6.34, 10.84], [8.56, 3.22, 5.63], [4.68, 8.54, 10.38], [7.32, 0.25, 5.29], [6.49, 9.1, 7.17], [4.0, 9.35, 1.9], [10.96, 2.82, 6.31], [0.25, 7.88, 8.36], [0.36, 9.3, 6.19], [8.8, 4.24, 2.02]], "Ta": [[2.6, 2.71, 1.91], [6.9, 6.8, 3.79], [2.91, 9.29, 10.02], [4.65, 1.74, 9.94], [10.67, 7.46, 6.49], [3.84, 3.3, 5.0], [2.44, 10.43, 2.26], [9.6, 1.21, 9.9], [1.25, 6.19, 8.71], [9.1, 3.94, 3.89], [3.59, 0.35, 7.21], [10.42, 4.83, 0.72], [5.47, 10.08, 0.88], [3.94, 5.89, 2.9], [0.03, 9.7, 4.19], [9.57, 3.9, 7.34], [8.14, 7.6, 0.01]]}}, "density": {"method": "The volume that VASP's r²SCAN+rVV10 gave after the learned potential's quench.", "known_error": "It was 4% from the measured density (root mean square) in 45 oxide glasses and dense films.", "g_per_cm3": 7.57}, "thermal_conductivity": {"method": "Calculated by the harmonic theory of Allen and Feldman, in r²SCAN+rVV10 without spin, by our plane-wave PAW DFT code. That relaxed the cell's atoms again at its volume, to 0.003 eV/Å, and found its force constants by perturbation theory, at 500 eV and Γ. They were interpolated to 4×4×4 wavevectors, with the long-ranged forces of the Born charges. A mode's diffusivity sums its couplings to the others by the heat flux, and we gave that sum's delta function a Gaussian's standard deviation of 1.1 meV, which is four spacings of the lower half of the modes. The modes have Bose–Einstein statistics, and the structure is frozen at every temperature. Anharmonicity, the long free paths of sound waves, any electrons' heat and a film's interfaces are left out.", "known_error": "It usually reads low, and it failed its check on films. For about 55 bulk oxide glasses at room temperature, it gave a median 0.8 of the measured value, and 0.65 to 1.1 for eight in ten. About a quarter of those were measured as diffusivities, which we multiplied by our own heat capacities. For 19 oxide and nitride films the median was 0.8 too, but that range was 0.5 to 1.6, and it predicted the changes between one laboratory's films no better than assuming none. In–Zn and In–Ga–Zn oxides read 0.45 to 0.75, and no oxide of Hf or Zr could be checked. Other temperatures are nearly unchecked, and the cold values can be much lower still, as Si₃N₄'s was at 100 K.", "cautions": ["Some of these results are doubtful; see the notes after them."], "at_300_k_w_per_m_k": 0.75, "along_x_y_and_z_at_300_k_w_per_m_k": [0.746, 0.723, 0.782], "by_temperature_w_per_m_k": {"100 K": 0.366, "150 K": 0.503, "200 K": 0.609, "250 K": 0.69, "300 K": 0.75, "400 K": 0.83, "500 K": 0.877, "600 K": 0.906}, "notes_on_the_results": {"cautions": ["In this cell, some interpolated modes away from Γ are imaginary, and are left out."]}}, "dielectric_response": {"method": "Perturbation theory in r²SCAN+rVV10 by our DFT code, on a shifted 2×2×2 mesh, with the ions' part from the harmonic modes at Γ. One soft mode can dominate that part in a cell.", "known_error": "These weren't themselves checked against measurements. In 356 oxide cells both constants were a median 2% above those of a method in VASP, whose static constant erred by about 25% against measured oxides. That one was 1.6 to 1.8 times too high for five of nine films with much La or Zr, and only 0.4 to 0.6 of the four highest measured constants, those of Nb₂O₅, SrTa₂O₆, LaLuO₃ and a bismuth borate.", "electronic_dielectric_constant": 4.08, "static_dielectric_constant": 16.5, "mean_born_charges_e": {"Al": 3.24, "Hf": 5.03, "O": -2.35, "Ta": 5.8}}, "run_times": ["r²SCAN+rVV10 relaxation, perturbation theory with a field and Allen–Feldman sums in our DFT code (104 atoms): 709 s on 16 vCPUs (AMD EPYC)."]}